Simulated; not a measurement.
{"formula": "Ag2Ga2SeS3", "space_group": "C2", "property": "point defect", "of": {"defect": "Si on Ga's site"}, "method": {"name": "HSE06 supercell at one k-point, with the atoms held where r²SCAN left them after a search in PBEsol, and corrected for its size", "program": "VASP 6.6.1, with our DFT code for the band gap and the permittivities, and pydefect 0.10.1 for the correction", "known_error": "Twenty donors' levels were 0.13 eV from measured ones on average, but the eight deeper than 0.1 eV were 0.3 off and the worst 1.2."}, "notes": ["Charges from +1 to −1 were calculated, in a supercell of 48 atoms whose images lie 10.6 Å apart. There, at one mean-value k-point, away from Γ, VASP relaxed ten defect structures with PBEsol, and then, with r²SCAN, the best at each charge that the defect held. A relaxation stops, often at its first step in the second functional, once it is predicted to gain under 4 meV more in the first or 8 meV in the second, and that gain is counted. One that runs out of steps may have up to 50 meV left. The size correction (after Kumagai and Oba) uses a static permittivity of 9.4 to 9.6 by axis.", "Only the nearest neighbours are listed, so longer bonds may be left out.", "A shallow level's depth isn't the hybrid's own, since the model takes its mass and permittivity from the study in r²SCAN.", "The remaining notes are on the crystal's structure and ground state.", "r²SCAN puts Cu's and Ag's filled d levels too high, so such a compound's gap is typically 0.6 to 1.1 eV too narrow, and can close."], "caution": "Some of these results are doubtful; see the notes after them.", "values": {"host_band_gap_eV": 2.03, "stable_charges": [1, 0], "transition_levels": [{"charges": "+1/0", "above_valence_band_eV": 2.0, "below_conduction_band_eV": 0.03, "kind": "shallow donor"}]}, "structure": {"cell": {"a": 11.988, "b": 5.763, "c": 5.877, "beta": 118.54}, "sites": [["Ag", "4c", 0.135, 0, 0.871], ["Ga", "4c", 0.126, 0.4825, 0.3803], ["Se", "2a", 0, 0.7101, 0], ["S", "2b", 0, 0.2732, 0.5], ["S", "4c", 0.249, 0.2322, 0.2919]], "relaxed_in": "r²SCAN", "starting_structure": "a calculated one from the Materials Project"}, "ground_state": {"method": "r²SCAN", "program": "our DFT code", "energy_above_hull_meV_per_atom": 3, "magnetic_order": "none"}, "notes_on_the_results": {"notes": ["VASP then ran HSE06 on two of the defect's structures and on the perfect cell, with the atoms held. Those are the states that were stable in r²SCAN or might become so, and the hybrid hasn't tested any other charge. The valence-band top is the perfect cell's highest level, moved by r²SCAN's step from its k-point to the true top, and the gap of 2.0 eV is HSE06's by our DFT code.", "As the Fermi level rises through the gap, the defect's charge goes from +1 to 0. (+1/0) is shallow: no deeper state of its electron was found, and a hydrogen-like model with a calculated band mass of 0.17 free-electron masses binds it by roughly 0.026 eV. No negative state was found to be stable in the gap.", "Counting from the valence-band top, the study from r²SCAN's energies, in the same gap, has (+1/0) shallow, about 0.026 eV from the conduction-band bottom by a hydrogen-like model.", "At a charge of +1, it has 3 S at 2.15 Å and 1 Se at 2.30 Å, where Ga had 3 S at 2.29 Å and 1 Se at 2.40 Å.", "In HSE06 some of the charge is in a band at a charge of 0, so that state is left out.", "These further numbers aren't settled. A state at a charge of 0 isn't counted, since some of the charge is in a band. If it is counted, then by HSE06's own states, at +1 and 0, (+1/0) lies 0.63 eV inside the conduction band. The energy of so spread an electron depends on the cell. At its one k-point, the perfect crystal's lowest empty level lies 1.03 eV above the conduction-band bottom, and the electron gains up to 0.12 eV by exchange with itself."]}, "run_times": {"this_property": ["Our DFT code, r²SCAN single point (8 atoms, 60 k-points): 12 s on 4 vCPUs (AMD EPYC).", "Our DFT code, HSE06 single point with band energies (8 atoms, 100 k-points, bands at 3 k-points): 99 s on 16 vCPUs (AMD EPYC).", "Our DFT code, r²SCAN single point with band energies (8 atoms, 5×5×5 k-mesh, bands at 4 k-points): 16 s on 4 vCPUs (AMD EPYC).", "Our DFT code, r²SCAN DFPT Γ-point phonons, permittivity and Born charges with their ground state (8 atoms, 128 k-points, 726-point k-mesh for the density and further k-points of its own for the field's response): 2.3 min on 16 vCPUs (AMD EPYC).", "pydefect, finite-size charge corrections, 18 runs: 3 to 4 s each on 4 vCPUs (AMD EPYC), summing to 58 s.", "Its runs, timed or not, include those on the perfect crystal, and the semilocal search for the defect's structures."]}}